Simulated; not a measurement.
{"formula": "CoSi2", "space_group": "Fm-3m", "property": "sound speeds, the Debye temperature, and rough estimates of the thermal conductivity", "method": {"name": "Christoffel's equation for sound, starting from the crystal as relaxed in revTPSS", "program": "VASP 6.6.1", "run_in": "revTPSS", "by_quantity": ["Debye temperature, longitudinal speed of sound, transverse speed of sound: revTPSS, from the elastic constants"], "in_general": "The elastic constants, from strained cells in the ground state's own method, give the speeds and the Debye temperature. Cahill's model gives the conductivity of a glass, and Slack's formula a rough one for the crystal, with no scattering calculated and the anharmonicity guessed from Poisson's ratio. In our test on 51 measured crystals, with r²SCAN's elastic constants, Slack's was typically off by a factor of 2.6, either way. The ground state's own program gives the stresses. Our own scripts fit the elastic constants to them, and apply the published formulas."}, "structure": {"cell": {"a": 5.304}, "sites": [["Co", "4a", 0, 0, 0], ["Si", "8c", 0.25, 0.25, 0.25]], "relaxed_in": "revTPSS", "starting_structure": "a measured one from the Crystallography Open Database"}, "values": {"longitudinal_sound_speed_of_a_polycrystal_in_km/s": 7.62, "shear_sound_speed_of_a_polycrystal_in_km/s": 3.73, "Debye_mean_of_the_sound_speeds_in_km/s": 4.17, "highest_sound_speed_in_any_direction_in_km/s": 7.97, "lowest_sound_speed_in_any_direction_in_km/s": 3.09, "acoustic_impedance_of_a_polycrystal_in_MRayl": 39.0, "Debye_temperature_from_the_elastic_constants_in_K": 536, "least_lattice_thermal_conductivity_at_300_K_by_Cahill's_model_in_W/(m_K)": 1.23, "lattice_thermal_conductivity_at_300_K_by_Slack's_formula_in_W/(m_K)": null}, "notes_on_the_results": {"notes": ["Sound, from the elastic constants by VASP's revTPSS: in a polycrystal 7.62 km/s lengthwise and 3.73 in shear, from a bulk modulus of 202 GPa, a shear modulus of 71.5 GPa and a density of 5.12 g/cm³. Its acoustic impedance is 39.0 MRayl.", "The three waves' speeds in km/s are 7.22, 4.24 and 4.24 along a. Over all directions they range from 3.09 to 7.97.", "Debye temperature: 536 K, from a mean speed of 4.17 km/s, which is over the single crystal's directions and weights the slowest waves most.", "Cahill's model gives 1.23 W/(m K) at 300 K for the conductivity that its lattice would have as a glass, which is roughly the least that it could have.", "In revTPSS it is a metal, whose electrons carry and scatter heat, so Slack's estimate is left out."]}, "run_times": {"this_calculation": ["The learned potential PET-OMat, finite-difference Hessian to precondition DFT's relaxation, 2 runs (3 atoms): 12 to 14 s each on 4 vCPUs (AMD EPYC).", "VASP, revTPSS relaxation in a fixed cell for the elastic constants, 2 runs (3 atoms, 20×20×20 k-mesh, 3 steps): 4.6 to 7.4 min each on 16 vCPUs (AMD EPYC).", "Together these used 3.2 vCPU-hours."]}}